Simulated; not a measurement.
{"formula": "CuTeSe3", "space_group": "P-1", "property": "relaxed structure and formation energy", "method": {"name": "r²SCAN+rVV10", "program": "dft", "known_error": "On layered crystals in our tests, it missed measured formation enthalpies by 0.08 eV per atom and volumes by 1.9% on average. Its competing phases and elements may have used any of our builds. Put on one zero, their energies agreed within 0.13 meV per atom in nine of ten, but about one magnetic run in fifty ended in another state."}, "notes": ["DFT took every step of the relaxation. No distortion of lower symmetry was looked for, except any that an order of spins or orbitals brings, so the crystal may be unstable against one.", "The values with spin–orbit coupling rest on a further run, with no atom moved. All the others leave it out.", "The hull is built from a list of measured and predicted phases of these elements, in the same method. Most of those were relaxed by a learned potential and then loosely by DFT, which in a few left the potential's cell as it was.", "In our tests the cohesive energies of 22 transition metals missed by 0.4 eV per atom on average, and a compound carries its elements' errors in proportion.", "The states at the Fermi level are averaged over about 0.1 eV.", "A label such as Se1 counts that element's sites, in the structure's order.", "The formation energy is relative to fcc Cu, trigonal Te and trigonal Se.", "Our list of phases has no other structure of this formula, so none was compared."], "caution": "Some of these results are doubtful; see the notes after them.", "structure": {"cell": {"a": 4.284, "b": 7.939, "c": 8.945, "alpha": 67, "beta": 76.2, "gamma": 88.45}, "sites": [["Cu", "2i", 0.24, 0.4946, 0.1801], ["Te", "2i", 0.0978, 0.09, 0.6699], ["Se", "2i", 0.1737, 0.385, 0.9611], ["Se", "2i", 0.3311, 0.1916, 0.3602], ["Se", "2i", 0.3069, 0.6737, 0.334]], "relaxed_in": "r²SCAN+rVV10", "before_relaxation": {"source": "a calculated one from the Alexandria database", "space_group": "P-1", "cell": {"a": 4.456, "b": 8.13, "c": 8.861, "alpha": 71.65, "beta": 78.08, "gamma": 84.82}, "sites": [["Cu", "2i", 0.2484, 0.4785, 0.1818], ["Te", "2i", 0.1498, 0.1239, 0.645], ["Se", "2i", 0.2109, 0.4094, 0.9332], ["Se", "2i", 0.2786, 0.1693, 0.3452], ["Se", "2i", 0.2878, 0.6447, 0.3572]]}}, "values": {"formation_energy_eV_per_atom": 0.044, "energy_above_hull_meV_per_atom": 139, "cohesive_energy_eV_per_atom": 2.9, "band_gap_eV": 0.0, "states_at_fermi_level_per_eV_per_atom": 0.36, "unenhanced_sommerfeld_coefficient_mJ_per_K2_per_mol_of_atoms": 0.84, "density_g_per_cm3": 5.24, "volume_Å3_per_atom": 27.12, "magnetic_order": "none", "formation_energy_with_spin_orbit_eV_per_atom": 0.045, "band_gap_with_spin_orbit_eV": 0.0, "states_at_fermi_level_with_spin_orbit_per_eV_per_atom": 0.35, "dimensions_of_bonding": 2, "is_polar": false, "nearest_neighbours_Å": {"Cu–Se": 2.38, "Te–Se": 2.51}, "neighbours": {"Cu": "5 Se at 2.38 to 2.55 Å", "Te": "2 Se at 2.51 and 2.52 Å (99° apart)", "Se1": "3 Cu (1 at 2.38, 1 at 2.51 and 1 at 2.55 Å) and 1 Se at 2.53 Å", "Se2": "1 Cu at 2.40 Å and 1 Te at 2.51 Å (Cu–Se–Te 118°)", "Se3": "1 Cu at 2.40 Å and 1 Te at 2.52 Å (Cu–Se–Te 114°)"}, "shortest_distances_of_other_pairs_Å": {"Cu–Cu": 3.42}, "lowest_mixture_of_other_formulas": [{"formula": "CuSe2", "space_group": "Pnnm", "share_of_atoms": 0.6, "formation_energy_eV_per_atom": -0.147, "structure_is_from": "the Materials Project"}, {"formula": "Te2Se", "space_group": "C2", "share_of_atoms": 0.2, "formation_energy_eV_per_atom": -0.019, "structure_is_from": "our own calculations"}, {"formula": "TeSe2", "space_group": "C2", "share_of_atoms": 0.2, "formation_energy_eV_per_atom": -0.014, "structure_is_from": "the Materials Project"}], "energy_above_that_mixture_meV_per_atom": 139, "lower_form_from_a_second_start": {"space_group": "C2/m", "cell": {"a": 17.346, "b": 4.026, "c": 7.633, "beta": 108.58}, "sites": [["Cu", "4i", 0.0846, 0, 0.2686], ["Te", "4i", 0.3354, 0, 0.2054], ["Se", "4i", 0.1726, 0, 0.075], ["Se", "4i", 0.1816, 0, 0.5608], ["Se", "4i", 0.4884, 0, 0.833]]}}, "notes_on_the_results": {"notes": ["Through its 5 Se, Cu shares edges with 2 Cu, and corners with 2 Cu (Cu–Se–Cu 121°). That count leaves out Te.", "The strongest bonds, judged by their lengths, form layers, and the shortest contact between those is Te–Se at 3.06 Å.", "Started from a learned potential's guess instead, DFT relaxes the crystal into another form, with space group C2/m and 25.26 Å³ per atom, which is 65 meV per atom lower, and which the energy above the hull doesn't count.", "Neighbours in that form: Cu has 4 Se (1 at 2.33, 2 at 2.37 and 1 at 2.44 Å) [CuSe₄, with angles of 100, 116 and 117°]. Te has 6 Se at 2.68 to 3.16 Å [TeSe₆ octahedron, uneven bonds, angles 76 to 111°]. Se1 has 1 Cu at 2.44 Å and 3 Te (1 at 2.68 and 2 at 2.91 Å). Se2 has 1 Cu at 2.33 Å and 2 Te at 2.77 Å. Se3 has 2 Cu at 2.37 Å, 1 Se at 2.45 Å and 1 Te at 3.16 Å.", "The other values and the later notes are of the crystal, and not of that form.", "No lower state came from starting with parallel or opposed spins."]}, "run_times": {"relaxation_and_ground_state": ["The learned potential PET-MAD, first guess at the structure, which DFT may not use (10 atoms): 16 s on 4 vCPUs (Intel Xeon).", "r²SCAN+rVV10 single point (10 atoms, 36 k-points, spin-polarised): 18 s on 4 vCPUs (AMD EPYC).", "r²SCAN+rVV10 single point, 14 runs: from 5 s (10 atoms, 128 k-points, light settings) to 27 s (20 atoms, 4×4×4 k-mesh, spin-polarised, light settings) on 16 vCPUs (AMD EPYC), summing to 3.5 min.", "r²SCAN+rVV10 relaxation, 8 runs (10 atoms): from 12 s (60 k-points, 9 steps) to 66 s (360 k-points, 8 steps) on 16 vCPUs (AMD EPYC), summing to 4.8 min.", "r²SCAN+rVV10 single point with band energies (10 atoms, 200 k-points, bands at 469 k-points): 27 s on 16 vCPUs (AMD EPYC).", "r²SCAN+rVV10 single point with density of states (10 atoms, 72 k-points, 576-point k-mesh for the density of states): 14 s on 16 vCPUs (AMD EPYC).", "r²SCAN+rVV10+SOC single point with density of states (10 atoms, 72 k-points, 576-point k-mesh for the density of states): 66 s on 16 vCPUs (AMD EPYC).", "Together these used 2.7 vCPU-hours."]}}